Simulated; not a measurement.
{"formula": "NaBiO2", "space_group": "P2/c", "property": "Bader charges", "method": {"name": "r²SCAN, with Bader's analysis of the density", "program": "our DFT code", "known_error": "In our tests on over 100 crystals, our DFT code's and VASP's mean charges of an element differed by 0.01 e in the median, and by about 0.3 e at most, in perchlorates, where our DFT code's match a calculation with all the electrons."}, "notes": ["A Bader charge is not an oxidation state: in a salt it's usually smaller, and in an alloy it also counts how the atoms share the space.", "Our own script averages the atoms' charges, and gives any maximum of the density on a bond between two like atoms of a non-metal or metalloid to those atoms.", "The values leave out spin–orbit coupling.", "The remaining notes are on the crystal's structure and ground state.", "The gap in r²SCAN is typically 20 to 30% too narrow, by our tests."], "structure": {"cell": {"a": 5.145, "b": 5.164, "c": 10.624, "beta": 117.86}, "sites": [["Na", "4g", 0.1248, 0.2359, 0.1253], ["Bi", "4g", 0.3879, 0.2419, 0.8771], ["O", "4g", 0.2079, 0.246, 0.628], ["O", "4g", 0.3598, 0.1639, 0.3754]], "relaxed_in": "r²SCAN", "starting_structure": "a calculated one from the Alexandria database"}, "values": {"mean_charges_e": {"Na": 0.88, "Bi": 1.75, "O": -1.31}, "mean_basin_volumes_Å3": {"Na": 8.7, "Bi": 20.7, "O": 16.5}}, "ground_state": {"method": "r²SCAN", "program": "our DFT code", "energy_above_hull_meV_per_atom": 0, "magnetic_order": "none"}, "run_times": {"this_property": ["Our DFT code, r²SCAN single point with Bader charges (16 atoms, 150 k-points): 11 s on 16 vCPUs (Intel Xeon)."]}}